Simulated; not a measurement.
{"formula": "HfZrO4", "space_group": "P4/nbm", "property": "quasiparticle band gap", "method": {"name": "G₀W₀ from r²SCAN, without phonons or spin–orbit coupling, but for the values that name the coupling", "program": "dft", "known_error": "In our tests on 47 oxides of early transition metals, G₀W₀ from r²SCAN was nearly always too wide: by 0.3 eV on average against ten band gaps, and by 1.2 against 37 edges of absorption. With Ti, V or Cr that is probably partly because our basis is incomplete."}, "notes": ["For the gap with spin–orbit coupling, each band edge is moved as the coupling moves it in r²SCAN.", "Excitons absorb light below this gap: by some tens of meV in a covalent semiconductor, by up to several tenths of an eV in an oxide, and by 1 to 4 eV where molecular ions or separate groups, such as NO₂⁻ or VO₄³⁻, hold them.", "The DFT code gives the quasiparticle levels, and our own scripts extrapolate them in plane waves and k-points and interpolate them onto a denser mesh of k-points.", "Coordinates of k are in the reciprocal axes of the conventional cell."], "caution": "The crystal's structure or ground state is in some doubt; see the notes after the results.", "structure": {"origin_choice": 2, "cell": {"a": 5.111, "c": 5.081}, "sites": [["Hf", "2a", 0.25, 0.25, 0], ["Zr", "2d", 0.75, 0.25, 0.5], ["O", "8m", 0.0308, 0.9692, 0.243]], "relaxed_in": "r²SCAN", "starting_structure": "a calculated one from the Alexandria database"}, "values": {"band_gap_eV": 5.87, "gap_type": "indirect", "valence_top_at": "near k = (0.5, 0.06, 0.04)", "conduction_bottom_at": "Γ", "least_direct_gap_eV": 5.96, "least_direct_gap_at": "Γ", "numerical_error_eV": 0.08, "quasiparticle_weight_at_valence_top": 0.78, "quasiparticle_weight_at_conduction_bottom": 0.82, "gap_between_the_same_states_in_r²SCAN_eV": 4.4, "gap_between_the_same_states_with_bare_exchange_eV": 14.6, "band_gap_with_spin_orbit_eV": 5.87, "gap_type_with_spin_orbit": "indirect, but nearly direct", "least_direct_gap_with_spin_orbit_eV": 5.94}, "ground_state": {"method": "r²SCAN", "program": "dft", "energy_above_hull_meV_per_atom": 49, "band_gap_eV": 4.4, "band_gap_with_spin_orbit_eV": 4.4, "magnetic_order": "none"}, "notes_on_the_results": {"notes": ["On 32 k-points, with the screening and the empty bands cut off at 100 eV, G₀W₀'s gap is an unconverged 5.47 eV. Extrapolating the mesh, from 16 and 32 points, changes that by 0.00 eV. Extrapolating the basis, by runs with harder PAW files and cutoffs of up to 260 eV on a coarser mesh, and by a remainder that is fitted to higher cutoffs in small cells, changes it by +0.40 eV. The numerical error is about ±0.08 eV, mostly from the basis.", "Spin–orbit coupling changes r²SCAN's gap by under 0.02 eV.", "The remaining notes are on the crystal's structure and ground state.", "Another structure of this formula, one from the Materials Project in space group I4_1md, lies 11 meV per atom below the crystal."]}, "run_times": {"this_property": ["G₀W₀@r²SCAN quasiparticle energies with their ground state, 6 runs (12 atoms): from 11 s (4 k-points, 363 bands, 100 eV screening cutoff) to 91 s (4 k-points, 1,326 bands, 260 eV screening cutoff) on 4 vCPUs (Intel Xeon), summing to 3.8 min.", "r²SCAN single point with band energies, 2 runs (12 atoms, 5×5×5 k-mesh): 8 s (bands at 3 k-points) and 11 s (bands at 5 k-points) on 4 vCPUs (Intel Xeon).", "r²SCAN+SOC single point with band energies (12 atoms, 5×5×5 k-mesh, with a search for the band edges over many further k-points): 10 s on 16 vCPUs (Intel Xeon).", "Together these used 19 vCPU-minutes."]}}